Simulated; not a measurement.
{"formula": "KCoMoS3", "space_group": "P2_1/m", "property": "magnetic ground state among collinear orders", "method": {"name": "r²SCAN", "program": "dft", "known_error": "On insulators without a U in our tests, it told rightly whether a magnet has a net moment or is an antiferromagnet in 124 of 135, missed measured ordered moments by 0.4 μB on average, and gave an order to 9 of 22 that really have none. Its competing phases and elements may have used any of our builds. Put on one zero, their energies agreed within 0.13 meV per atom in nine of ten, but about one magnetic run in fifty ended in another state."}, "notes": ["The moments are spins alone, and a site's is that within a sphere whose radius is about 0.4 of its atom's shortest bond.", "A label such as S3 counts that element's sites, in the structure's order.", "r²SCAN's large moments can open a gap in a chalcogenide or pnictide of Fe, Co or Ni that is really a metal, as FeSe is, though a real gap may also be over twice as wide.", "r²SCAN puts the magnetic metals Cr, Fe and Co too low in energy beside many of their compounds, so this crystal's energy above the hull may be too high."], "caution": "Some of these results are doubtful; see the notes after them.", "structure": {"cell": {"a": 8.272, "b": 3.624, "c": 9.063, "beta": 113.83}, "sites": [["K", "2e", 0.2333, 0.25, 0.2521], ["Co", "2e", 0.0796, 0.25, 0.6042], ["Mo", "2e", 0.6903, 0.25, 0.1668], ["S", "2e", 0.1179, 0.25, 0.8593], ["S", "2e", 0.5289, 0.25, 0.861], ["S", "2e", 0.7804, 0.25, 0.4535]], "relaxed_in": "r²SCAN", "starting_structure": "a calculated one from the Alexandria database"}, "values": {"magnetic_order": "antiferromagnetic", "kind_of_order_is_decided_in_this_method": true, "net_moment_μB_per_formula_unit": 0.0, "site_moments_μB": {"Co": [1.84, -1.84], "Mo": [1.43, -1.43], "S3": [0.11, -0.11]}, "list_of_orders": [{"order": "spins opposed in none of the Co–Co pairs at 2.57 Å, all of the Co–Mo pairs at 2.73 Å, all of the Mo–Mo pairs at 3.87 Å and none of the Co–Mo pairs at 7.04 Å", "energy_meV_per_magnetic_atom": -72}, {"order": "the ground state's order (spins opposed in none of the Co–Co pairs at 2.57 Å, all of the Co–Mo pairs at 2.73 Å, none of the Mo–Mo pairs at 3.87 Å and none of the Co–Mo pairs at 7.04 Å)", "energy_meV_per_magnetic_atom": -71}, {"order": "Co opposed to Mo (spins opposed in none of the Co–Co pairs at 2.57 Å, all of the Co–Mo pairs at 2.73 Å, none of the Mo–Mo pairs at 3.87 Å and all of the Co–Mo pairs at 7.04 Å)", "energy_meV_per_magnetic_atom": -71}, {"order": "spins opposed in all of the Co–Co pairs at 2.57 Å, all of the Co–Mo pairs at 2.73 Å, all of the Mo–Mo pairs at 3.87 Å and none of the Co–Mo pairs at 7.04 Å (1.4 μB on Co)", "energy_meV_per_magnetic_atom": -15.0}, {"order": "parallel spins (0.2 μB on Mo)", "energy_meV_per_magnetic_atom": 0}]}, "ground_state": {"method": "r²SCAN", "program": "dft", "energy_above_hull_meV_per_atom": 41}, "notes_on_the_results": {"notes": ["By their coarse meshes of k-points, the list's energies can be several meV off.", "Spins are parallel out to 2.56 Å, and opposed in all of the Co–Mo pairs at 2.83 Å and in none of the Co–Co pairs at 3.62 Å.", "This is the lowest state found from 28 collinear starts. The list's distances and energies, per Co or Mo atom, are from rougher runs with fewer k-points, on one structure from earlier in the search, far from the final one. With the two compared states relaxed and with the full k-points, this state lies 98 meV per Co or Mo atom below parallel spins. The order that is lowest in the list ends 1.0 meV per Co or Mo atom above this one. The list leaves out further states, from −46 up.", "Parallel spins gain 43 meV per Co or Mo atom over the state without moments, to which they first led, when they are relaxed from the opposed order's symmetrised structure and larger moments. That shifts atoms by up to 0.11 Å, and the gain includes any tilts or other moves that come with it. The comparison of the orders is with that state.", "Parallel spins lie much closer to this order in the list than the final runs imply. So the final difference may be too large for a coupling of the spins."]}}